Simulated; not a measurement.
{"material": "amorphous Ba₀.₅Si₀.₅O₀.₉₁N₀.₃₉ on GaN", "family": "amorphous insulators on GaN and silicon carbide", "design": {"channel": "GaN", "host": "Si", "guest": "Ba", "share": 0.5, "nitrogen": 0.3}, "what": "one periodic stack of amorphous Ba₀.₅Si₀.₅O₀.₉₁N₀.₃₉ and GaN(0001), with two interfaces", "formula": "Ba25Ga120H18N142O51Si25", "method": "Quenched from the melt with the learned potential PET-MAD, and partly relaxed in r²SCAN with the channel's inner planes held. The barriers use this stack's line-up, HSE06 edges for the channel, and dielectric-dependent PBE0 edges for the vibrating glass. The channel is two mirrored halves, whose backs are capped with hydrogen and face each other across a gap.", "check_against_measurements": {"summary": "Barriers for holes were compared with 18 photoemission values from three groups, mostly of simple oxides on GaN. A change of insulator within one group's values was 0.63 eV off, against 1.03 eV for predicting no change, but among the metal oxides alone it was hardly better than predicting no change. Barriers for electrons failed the same check (1.6 eV off, no better than no change), and oxynitrides, the interface's own dipole and the other properties are unchecked.", "properties": {"barrier for holes": {"bar": "missed, with an error in a change of 0.63 eV, where 0.5 was allowed and predicting no change gives 1.03", "least_change_taken_as_resolved": "0.65 eV"}}, "failed": {"barrier for electrons": "an error in a change of 1.63 eV, against a bar of 0.50 and 1.60 for predicting no change"}}, "known_limit": "Against 12 measured cases on GaN and SiC, ten of this method's conduction edges were within about 0.8 eV, as often high as low. MgO's was about 3 eV too low, and that of an oxide of Al and Ti 1.5 eV too high. So a change in the barrier for electrons between insulators was no better than predicting none.", "caveats": ["By our own rule, a cell is partly crystallised if its cations' strongest Bragg peak is over half a perfect crystal's. Glassy ones have 0.15 to 0.4 of it, and some lie between.", "The hybrid's gaps of these glasses can miss those of real films by about 2 eV either way. Silica's is 9.9 eV against a measured 8.9 (Afanas'ev and Stesmans, 2000), and MgO's barriers on GaN are 2.3 eV for holes and 0.1 for electrons, against a measured 1.2 and 2.8 (Supardan and colleagues, 2019)."], "against_photoemission": "This very pair wasn't compared. In the check's SiO₂ on GaN, the barrier for holes is within 0.1 eV of the median of 2 series of measurements (whose values span 1.2 eV). Nitrogen moves the valence edge, and this design may miss by another amount.", "quench_ps": 13.8, "partly_crystallised": false, "strongest_bragg_peak_of_the_cations": 0.203, "barriers_ev": {"electrons": 2.251, "holes": -0.656}, "r2scan_gap_at_one_k_point_ev": 0.519, "largest_force_left_ev_angstrom": 0.401, "structure_from_learned_potential": {"lattice_angstrom": [[9.567, 5.524, 0.0], [-9.567, 5.524, 0.0], [0.0, 0.0, 49.477]], "sites_fractional": [["Ga", 0.0019, 0.4989, 0.5684], ["Ga", 0.1664, 0.8302, 0.5654], ["Ga", 0.9993, 0.9955, 0.5662], ["Ga", 0.1661, 0.339, 0.5701], ["Ga", 0.3384, 0.6678, 0.5661], ["Ga", 0.3303, 0.1634, 0.5644], ["Ga", 0.5037, 0.4959, 0.5664], ["Ga", 0.669, 0.8331, 0.5651], ["Ga", 0.4963, 0.9936, 0.5654], ["Ga", 0.6649, 0.3266, 0.5631], ["Ga", 0.834, 0.6654, 0.5668], ["Ga", 0.8356, 0.1647, 0.5675], ["N", 0.1681, 0.6634, 0.5544], ["N", 0.3319, 0.9974, 0.5534], ["N", 0.1638, 0.1697, 0.5556], ["N", 0.3358, 0.4974, 0.5554], ["N", 0.502, 0.8321, 0.5522], ["N", 0.4999, 0.3293, 0.5524], ["N", 0.6677, 0.6639, 0.5542], ["N", 0.8361, 0.0, 0.5539], ["N", 0.6667, 0.1615, 0.5533], ["N", 0.8334, 0.497, 0.5553], ["N", 0.9994, 0.8298, 0.5527], ["N", 0.0007, 0.3328, 0.5548], ["Ga", 0.1668, 0.6659, 0.5146], ["Ga", 0.3333, 0.9994, 0.5139], ["Ga", 0.1655, 0.1678, 0.515], ["Ga", 0.3331, 0.499, 0.515], ["Ga", 0.5001, 0.8331, 0.5136], ["Ga", 0.4999, 0.3332, 0.5134], ["Ga", 0.6669, 0.6663, 0.5144], ["Ga", 0.8338, 0.0005, 0.5144], ["Ga", 0.667, 0.1653, 0.5139], ["Ga", 0.8345, 0.5004, 0.5146], ["Ga", 0.9999, 0.8331, 0.5139], ["Ga", 0.0004, 0.3333, 0.5151], ["N", 0.0, 0.5, 0.5017], ["N", 0.1667, 0.8333, 0.5017], ["N", 0.0, 0.0, 0.5017], ["N", 0.1667, 0.3333, 0.5017], ["N", 0.3333, 0.6667, 0.5017], ["N", 0.3333, 0.1667, 0.5017], ["N", 0.5, 0.5, 0.5017], ["N", 0.6667, 0.8333, 0.5017], ["N", 0.5, 0.0, 0.5017], ["N", 0.6667, 0.3333, 0.5017], ["N", 0.8333, 0.6667, 0.5017], ["N", 0.8333, 0.1667, 0.5017], ["Ga", 0.0, 0.5, 0.4621], ["Ga", 0.1667, 0.8333, 0.4621], ["Ga", 0.0, 0.0, 0.4621], ["Ga", 0.1667, 0.3333, 0.4621], ["Ga", 0.3333, 0.6667, 0.4621], ["Ga", 0.3333, 0.1667, 0.4621], ["Ga", 0.5, 0.5, 0.4621], ["Ga", 0.6667, 0.8333, 0.4621], ["Ga", 0.5, 0.0, 0.4621], ["Ga", 0.6667, 0.3333, 0.4621], ["Ga", 0.8333, 0.6667, 0.4621], ["Ga", 0.8333, 0.1667, 0.4621], ["N", 0.1667, 0.6667, 0.4492], ["N", 0.3333, 1.0, 0.4492], ["N", 0.1667, 0.1667, 0.4492], ["N", 0.3333, 0.5, 0.4492], ["N", 0.5, 0.8333, 0.4492], ["N", 0.5, 0.3333, 0.4492], ["N", 0.6667, 0.6667, 0.4492], ["N", 0.8333, 1.0, 0.4492], ["N", 0.6667, 0.1667, 0.4492], ["N", 0.8333, 0.5, 0.4492], ["N", 0.0, 0.8333, 0.4492], ["N", 1.0, 0.3333, 0.4492], ["Ga", 0.1667, 0.6667, 0.4096], ["Ga", 0.3333, 1.0, 0.4096], ["Ga", 0.1667, 0.1667, 0.4096], ["Ga", 0.3333, 0.5, 0.4096], ["Ga", 0.5, 0.8333, 0.4096], ["Ga", 0.5, 0.3333, 0.4096], ["Ga", 0.6667, 0.6667, 0.4096], ["Ga", 0.8333, 1.0, 0.4096], ["Ga", 0.6667, 0.1667, 0.4096], ["Ga", 0.8333, 0.5, 0.4096], ["Ga", 0.0, 0.8333, 0.4096], ["Ga", 1.0, 0.3333, 0.4096], ["N", 0.0, 0.5, 0.3967], ["N", 0.1667, 0.8333, 0.3967], ["N", 0.0, 0.0, 0.3967], ["N", 0.1667, 0.3333, 0.3967], ["N", 0.3333, 0.6667, 0.3967], ["N", 0.3333, 0.1667, 0.3967], ["N", 0.5, 0.5, 0.3967], ["N", 0.6667, 0.8333, 0.3967], ["N", 0.5, 0.0, 0.3967], ["N", 0.6667, 0.3333, 0.3967], ["N", 0.8333, 0.6667, 0.3967], ["N", 0.8333, 0.1667, 0.3967], ["Ga", 0.0, 0.5, 0.3571], ["Ga", 0.1667, 0.8333, 0.3571], ["Ga", 0.0, 0.0, 0.3571], ["Ga", 0.1667, 0.3333, 0.3571], ["Ga", 0.3333, 0.6667, 0.3571], ["Ga", 0.3333, 0.1667, 0.3571], ["Ga", 0.5, 0.5, 0.3571], ["Ga", 0.6667, 0.8333, 0.3571], ["Ga", 0.5, 0.0, 0.3571], ["Ga", 0.6667, 0.3333, 0.3571], ["Ga", 0.8333, 0.6667, 0.3571], ["Ga", 0.8333, 0.1667, 0.3571], ["N", 0.1667, 0.6667, 0.3442], ["N", 0.3333, 1.0, 0.3442], ["N", 0.1667, 0.1667, 0.3442], ["N", 0.3333, 0.5, 0.3442], ["N", 0.5, 0.8333, 0.3442], ["N", 0.5, 0.3333, 0.3442], ["N", 0.6667, 0.6667, 0.3442], ["N", 0.8333, 1.0, 0.3442], ["N", 0.6667, 0.1667, 0.3442], ["N", 0.8333, 0.5, 0.3442], ["N", 0.0, 0.8333, 0.3442], ["N", 1.0, 0.3333, 0.3442], ["H", 0.3333, 1.0, 0.3236], ["H", 0.1667, 0.1667, 0.3236], ["H", 0.3333, 0.5, 0.3236], ["H", 0.5, 0.8333, 0.3236], ["H", 0.6667, 0.6667, 0.3236], ["H", 0.6667, 0.1667, 0.3236], ["H", 0.8333, 0.5, 0.3236], ["H", 0.0, 0.8333, 0.3236], ["H", 1.0, 0.3333, 0.3236], ["Ga", 0.9927, 0.5006, 0.9974], ["Ga", 0.167, 0.835, 0.002], ["Ga", 0.998, 0.9957, 0.9967], ["Ga", 0.1701, 0.3326, 0.9939], ["Ga", 0.329, 0.6689, 0.0022], ["Ga", 0.3371, 0.1733, 0.0006], ["Ga", 0.5037, 0.5183, 0.9995], ["Ga", 0.6716, 0.846, 0.0007], ["Ga", 0.5031, 0.0051, 0.0032], ["Ga", 0.6674, 0.3405, 0.0024], ["Ga", 0.8331, 0.6694, 0.0028], ["Ga", 0.8376, 0.1726, 0.0007], ["N", 0.1602, 0.6639, 0.0127], ["N", 0.3354, 0.0043, 0.013], ["N", 0.1656, 0.1662, 0.0106], ["N", 0.3298, 0.4999, 0.0118], ["N", 0.4988, 0.8367, 0.0143], ["N", 0.4994, 0.3451, 0.0127], ["N", 0.6689, 0.6772, 0.0135], ["N", 0.8398, 0.0072, 0.0129], ["N", 0.6696, 0.1721, 0.014], ["N", 0.834, 0.5016, 0.0146], ["N", 0.0018, 0.8367, 0.0144], ["N", 0.0066, 0.3398, 0.0102], ["Ga", 0.1647, 0.6653, 0.0525], ["Ga", 0.3333, 0.0006, 0.053], ["Ga", 0.1653, 0.1665, 0.051], ["Ga", 0.3321, 0.4982, 0.0518], ["Ga", 0.5002, 0.8334, 0.0534], ["Ga", 0.4997, 0.3353, 0.0525], ["Ga", 0.6666, 0.6677, 0.0529], ["Ga", 0.8351, 0.0008, 0.0523], ["Ga", 0.668, 0.1677, 0.0533], ["Ga", 0.8345, 0.5003, 0.0532], ["Ga", 0.0001, 0.8347, 0.053], ["Ga", 0.0024, 0.3353, 0.0511], ["N", 0.0, 0.5, 0.0654], ["N", 0.1667, 0.8333, 0.0654], ["N", 0.0, 0.0, 0.0654], ["N", 0.1667, 0.3333, 0.0654], ["N", 0.3333, 0.6667, 0.0654], ["N", 0.3333, 0.1667, 0.0654], ["N", 0.5, 0.5, 0.0654], ["N", 0.6667, 0.8333, 0.0654], ["N", 0.5, 0.0, 0.0654], ["N", 0.6667, 0.3333, 0.0654], ["N", 0.8333, 0.6667, 0.0654], ["N", 0.8333, 0.1667, 0.0654], ["Ga", 0.0, 0.5, 0.105], ["Ga", 0.1667, 0.8333, 0.105], ["Ga", 0.0, 0.0, 0.105], ["Ga", 0.1667, 0.3333, 0.105], ["Ga", 0.3333, 0.6667, 0.105], ["Ga", 0.3333, 0.1667, 0.105], ["Ga", 0.5, 0.5, 0.105], ["Ga", 0.6667, 0.8333, 0.105], ["Ga", 0.5, 0.0, 0.105], ["Ga", 0.6667, 0.3333, 0.105], ["Ga", 0.8333, 0.6667, 0.105], ["Ga", 0.8333, 0.1667, 0.105], ["N", 0.1667, 0.6667, 0.1179], ["N", 0.3333, 1.0, 0.1179], ["N", 0.1667, 0.1667, 0.1179], ["N", 0.3333, 0.5, 0.1179], ["N", 0.5, 0.8333, 0.1179], ["N", 0.5, 0.3333, 0.1179], ["N", 0.6667, 0.6667, 0.1179], ["N", 0.8333, 1.0, 0.1179], ["N", 0.6667, 0.1667, 0.1179], ["N", 0.8333, 0.5, 0.1179], ["N", 0.0, 0.8333, 0.1179], ["N", 1.0, 0.3333, 0.1179], ["Ga", 0.1667, 0.6667, 0.1575], ["Ga", 0.3333, 1.0, 0.1575], ["Ga", 0.1667, 0.1667, 0.1575], ["Ga", 0.3333, 0.5, 0.1575], ["Ga", 0.5, 0.8333, 0.1575], ["Ga", 0.5, 0.3333, 0.1575], ["Ga", 0.6667, 0.6667, 0.1575], ["Ga", 0.8333, 1.0, 0.1575], ["Ga", 0.6667, 0.1667, 0.1575], ["Ga", 0.8333, 0.5, 0.1575], ["Ga", 0.0, 0.8333, 0.1575], ["Ga", 1.0, 0.3333, 0.1575], ["N", 0.0, 0.5, 0.1704], ["N", 0.1667, 0.8333, 0.1704], ["N", 0.0, 0.0, 0.1704], ["N", 0.1667, 0.3333, 0.1704], ["N", 0.3333, 0.6667, 0.1704], ["N", 0.3333, 0.1667, 0.1704], ["N", 0.5, 0.5, 0.1704], ["N", 0.6667, 0.8333, 0.1704], ["N", 0.5, 0.0, 0.1704], ["N", 0.6667, 0.3333, 0.1704], ["N", 0.8333, 0.6667, 0.1704], ["N", 0.8333, 0.1667, 0.1704], ["Ga", 0.0, 0.5, 0.21], ["Ga", 0.1667, 0.8333, 0.21], ["Ga", 0.0, 0.0, 0.21], ["Ga", 0.1667, 0.3333, 0.21], ["Ga", 0.3333, 0.6667, 0.21], ["Ga", 0.3333, 0.1667, 0.21], ["Ga", 0.5, 0.5, 0.21], ["Ga", 0.6667, 0.8333, 0.21], ["Ga", 0.5, 0.0, 0.21], ["Ga", 0.6667, 0.3333, 0.21], ["Ga", 0.8333, 0.6667, 0.21], ["Ga", 0.8333, 0.1667, 0.21], ["N", 0.1667, 0.6667, 0.2229], ["N", 0.3333, 1.0, 0.2229], ["N", 0.1667, 0.1667, 0.2229], ["N", 0.3333, 0.5, 0.2229], ["N", 0.5, 0.8333, 0.2229], ["N", 0.5, 0.3333, 0.2229], ["N", 0.6667, 0.6667, 0.2229], ["N", 0.8333, 1.0, 0.2229], ["N", 0.6667, 0.1667, 0.2229], ["N", 0.8333, 0.5, 0.2229], ["N", 0.0, 0.8333, 0.2229], ["N", 1.0, 0.3333, 0.2229], ["H", 0.3333, 1.0, 0.2435], ["H", 0.1667, 0.1667, 0.2435], ["H", 0.3333, 0.5, 0.2435], ["H", 0.5, 0.8333, 0.2435], ["H", 0.6667, 0.6667, 0.2435], ["H", 0.6667, 0.1667, 0.2435], ["H", 0.8333, 0.5, 0.2435], ["H", 0.0, 0.8333, 0.2435], ["H", 1.0, 0.3333, 0.2435], ["O", 0.3335, 0.0875, 0.86], ["Ba", 0.0359, 0.5835, 0.8407], ["N", 0.6738, 0.0429, 0.9163], ["Si", 0.6592, 0.6533, 0.7136], ["N", 0.6624, 0.3507, 0.9639], ["O", 0.2258, 0.7036, 0.796], ["N", 0.1749, 0.851, 0.7365], ["O", 0.8596, 0.6822, 0.6044], ["O", 0.3813, 0.1767, 0.9629], ["Si", 0.2807, 0.8665, 0.806], ["Ba", 0.7562, 0.8155, 0.651], ["O", 0.5207, 0.1874, 0.9195], ["N", 0.4915, 0.7393, 0.9183], ["N", 0.13, 0.378, 0.8452], ["O", 0.6732, 0.2268, 0.8746], ["O", 0.3467, 0.1836, 0.6015], ["Si", 0.3419, 0.2298, 0.844], ["O", 0.4811, 0.3079, 0.6463], ["O", 0.3763, 0.6992, 0.6025], ["O", 0.4659, 0.0473, 0.7299], ["Si", 0.3397, 0.9367, 0.8629], ["Ba", 0.2833, 0.8389, 0.6488], ["Si", 0.9142, 0.6286, 0.9015], ["O", 0.8177, 0.1589, 0.9629], ["Ba", 0.1765, 0.1048, 0.9295], ["O", 0.5288, 0.4612, 0.6028], ["Si", 0.9969, 0.8001, 0.9553], ["Ba", 0.4313, 0.7682, 0.7611], ["Si", 0.5307, 0.2013, 0.9523], ["Ba", 0.7667, 0.7921, 0.9219], ["Si", 0.1016, 0.2545, 0.8233], ["N", 0.5945, 0.6634, 0.7441], ["Ba", 0.4461, 0.2826, 0.7013], ["Si", 0.1978, 0.3393, 0.8741], ["Ba", 0.144, 0.5429, 0.7009], ["O", 0.1979, 0.5771, 0.6461], ["Ba", 0.1635, 0.0534, 0.7745], ["N", 0.7019, 0.9577, 0.7571], ["O", 0.8096, 0.5162, 0.8155], ["N", 0.3586, 0.35, 0.8678], ["O", 0.8757, 0.6914, 0.8752], ["O", 0.1493, 0.8229, 0.9645], ["Si", 0.5174, 0.8351, 0.6139], ["Si", 0.5639, 0.8814, 0.8972], ["O", 0.0867, 0.1842, 0.8874], ["O", 0.1842, 0.318, 0.9571], ["O", 0.1462, 0.8321, 0.6024], ["Si", 0.0149, 0.2416, 0.6766], ["Ba", 0.589, 0.4729, 0.7835], ["N", 0.4598, 0.9558, 0.8878], ["O", 0.1864, 0.8274, 0.8742], ["O", 0.939, 0.2398, 0.7048], ["N", 0.3841, 0.9954, 0.7837], ["N", 0.9711, 0.3399, 0.65], ["Ba", 0.9808, 0.6703, 0.7709], ["Ba", 0.2299, 0.7246, 0.9207], ["O", 0.0071, 0.7779, 0.9213], ["Ba", 0.8652, 0.2349, 0.7563], ["O", 0.2886, 0.0042, 0.6891], ["O", 0.4068, 0.223, 0.7542], ["O", 0.2255, 0.458, 0.8969], ["Ba", 0.9764, 0.3231, 0.9211], ["Ba", 0.6606, 0.0215, 0.6985], ["Si", 0.4941, 0.7281, 0.9526], ["O", 0.9952, 0.9606, 0.6031], ["Si", 0.3119, 0.9221, 0.7155], ["Ba", 0.1727, 0.1241, 0.6427], ["O", 0.5729, 0.5692, 0.687], ["Ba", 0.0072, 0.8522, 0.7023], ["N", 0.5066, 0.9829, 0.6044], ["Ba", 0.4085, 0.6505, 0.8434], ["Ba", 0.8033, 0.4666, 0.6464], ["O", 0.9469, 0.4854, 0.9591], ["Ba", 0.4158, 0.4395, 0.923], ["Si", 0.0911, 0.4512, 0.6266], ["O", 0.7097, 0.3562, 0.696], ["O", 0.922, 0.476, 0.7345], ["Si", 0.5892, 0.1207, 0.8982], ["N", 0.8453, 0.6564, 0.9652], ["N", 0.9016, 0.0856, 0.6575], ["O", 0.6347, 0.2207, 0.7697], ["O", 0.6416, 0.8515, 0.8729], ["N", 0.3824, 0.8901, 0.834], ["N", 0.7604, 0.8345, 0.7082], ["N", 0.1885, 0.3076, 0.6767], ["Ba", 0.6618, 0.4539, 0.8607], ["O", 0.685, 0.1554, 0.6465], ["O", 0.6541, 0.8317, 0.6022], ["Si", 0.803, 0.4976, 0.9507], ["O", 0.013, 0.8325, 0.6462], ["O", 0.4791, 0.2891, 0.8249], ["O", 0.9845, 0.1991, 0.8005], ["O", 0.9484, 0.5924, 0.6871], ["O", 0.5197, 0.5992, 0.963], ["O", 0.5568, 0.6735, 0.8069], ["Si", 0.6431, 0.1366, 0.6141], ["Si", 0.7418, 0.8404, 0.7443], ["N", 0.1908, 0.1703, 0.8249], ["N", 0.767, 0.5172, 0.9181], ["Si", 0.6744, 0.0331, 0.9509], ["O", 0.3578, 0.8127, 0.7025], ["O", 0.007, 0.557, 0.8948], ["N", 0.8046, 0.1664, 0.6047], ["O", 0.1635, 0.3753, 0.6081], ["O", 0.0071, 0.4995, 0.6058], ["O", 0.3458, 0.6981, 0.965], ["Si", 0.0034, 0.8231, 0.6137], ["Ba", 0.6034, 0.1458, 0.8205], ["O", 0.6188, 0.273, 0.6041], ["Si", 0.4732, 0.1213, 0.7606], ["Si", 0.8328, 0.4931, 0.7103], ["Ba", 0.7691, 0.889, 0.8057], ["O", 0.8801, 0.8518, 0.761], ["O", 0.5229, 0.825, 0.6463], ["Si", 0.4891, 0.3076, 0.6145], ["Si", 0.8513, 0.1787, 0.6383], ["Ba", 0.0473, 0.9367, 0.8574], ["N", 0.6412, 0.8763, 0.9633], ["Ba", 0.3982, 0.5206, 0.6478], ["N", 0.9814, 0.9438, 0.9595], ["O", 0.7699, 0.592, 0.7219], ["O", 0.5409, 0.0585, 0.9626], ["O", 0.1303, 0.8642, 0.812]]}, "structure_after_r2scan": {"lattice_angstrom": [[9.567, 5.524, 0.0], [-9.567, 5.524, 0.0], [0.0, 0.0, 49.477]], "sites_fractional": [["Ga", 0.0, 0.497, 0.5688], ["Ga", 0.1644, 0.8285, 0.5659], ["Ga", 0.9983, 0.9938, 0.567], ["Ga", 0.1648, 0.3381, 0.5706], ["Ga", 0.3373, 0.6662, 0.5664], ["Ga", 0.3289, 0.1619, 0.5651], ["Ga", 0.5025, 0.4943, 0.5669], ["Ga", 0.6684, 0.8314, 0.5653], ["Ga", 0.4958, 0.9918, 0.5658], ["Ga", 0.6636, 0.3249, 0.5638], ["Ga", 0.8324, 0.6635, 0.5671], ["Ga", 0.8351, 0.1635, 0.568], ["N", 0.1669, 0.662, 0.5545], ["N", 0.3308, 0.9959, 0.5537], ["N", 0.1629, 0.1683, 0.5557], ["N", 0.335, 0.496, 0.5554], ["N", 0.5013, 0.8308, 0.5522], ["N", 0.4989, 0.3276, 0.5527], ["N", 0.6663, 0.662, 0.5542], ["N", 0.8356, 0.9987, 0.554], ["N", 0.6659, 0.1604, 0.5534], ["N", 0.8319, 0.4951, 0.5552], ["N", 0.9981, 0.8285, 0.5528], ["N", 0.9998, 0.3318, 0.5548], ["Ga", 0.1666, 0.6658, 0.5149], ["Ga", 0.3331, 0.9993, 0.5143], ["Ga", 0.1652, 0.1677, 0.5154], ["Ga", 0.333, 0.4989, 0.5153], ["Ga", 0.5001, 0.833, 0.5138], ["Ga", 0.4998, 0.333, 0.5137], ["Ga", 0.6668, 0.666, 0.5146], ["Ga", 0.8339, 0.0004, 0.5147], ["Ga", 0.6669, 0.1652, 0.5142], ["Ga", 0.8343, 0.5002, 0.5149], ["Ga", 0.9997, 0.833, 0.5142], ["Ga", 0.0004, 0.3332, 0.5153], ["N", 0.0, 0.5, 0.5017], ["N", 0.1667, 0.8333, 0.5017], ["N", 0.0, 0.0, 0.5017], ["N", 0.1667, 0.3333, 0.5017], ["N", 0.3333, 0.6667, 0.5017], ["N", 0.3333, 0.1667, 0.5017], ["N", 0.5, 0.5, 0.5017], ["N", 0.6667, 0.8333, 0.5017], ["N", 0.5, 0.0, 0.5017], ["N", 0.6667, 0.3333, 0.5017], ["N", 0.8333, 0.6667, 0.5017], ["N", 0.8333, 0.1667, 0.5017], ["Ga", 0.0, 0.5, 0.4621], ["Ga", 0.1667, 0.8333, 0.4621], ["Ga", 0.0, 0.0, 0.4621], ["Ga", 0.1667, 0.3333, 0.4621], ["Ga", 0.3333, 0.6667, 0.4621], ["Ga", 0.3333, 0.1667, 0.4621], ["Ga", 0.5, 0.5, 0.4621], ["Ga", 0.6667, 0.8333, 0.4621], ["Ga", 0.5, 0.0, 0.4621], ["Ga", 0.6667, 0.3333, 0.4621], ["Ga", 0.8333, 0.6667, 0.4621], ["Ga", 0.8333, 0.1667, 0.4621], ["N", 0.1667, 0.6667, 0.4492], ["N", 0.3333, 1.0, 0.4492], ["N", 0.1667, 0.1667, 0.4492], ["N", 0.3333, 0.5, 0.4492], ["N", 0.5, 0.8333, 0.4492], ["N", 0.5, 0.3333, 0.4492], ["N", 0.6667, 0.6667, 0.4492], ["N", 0.8333, 1.0, 0.4492], ["N", 0.6667, 0.1667, 0.4492], ["N", 0.8333, 0.5, 0.4492], ["N", 0.0, 0.8333, 0.4492], ["N", 1.0, 0.3333, 0.4492], ["Ga", 0.1667, 0.6667, 0.4096], ["Ga", 0.3333, 1.0, 0.4096], ["Ga", 0.1667, 0.1667, 0.4096], ["Ga", 0.3333, 0.5, 0.4096], ["Ga", 0.5, 0.8333, 0.4096], ["Ga", 0.5, 0.3333, 0.4096], ["Ga", 0.6667, 0.6667, 0.4096], ["Ga", 0.8333, 1.0, 0.4096], ["Ga", 0.6667, 0.1667, 0.4096], ["Ga", 0.8333, 0.5, 0.4096], ["Ga", 0.0, 0.8333, 0.4096], ["Ga", 1.0, 0.3333, 0.4096], ["N", 0.0, 0.5, 0.3967], ["N", 0.1667, 0.8333, 0.3967], ["N", 0.0, 0.0, 0.3967], ["N", 0.1667, 0.3333, 0.3967], ["N", 0.3333, 0.6667, 0.3967], ["N", 0.3333, 0.1667, 0.3967], ["N", 0.5, 0.5, 0.3967], ["N", 0.6667, 0.8333, 0.3967], ["N", 0.5, 0.0, 0.3967], ["N", 0.6667, 0.3333, 0.3967], ["N", 0.8333, 0.6667, 0.3967], ["N", 0.8333, 0.1667, 0.3967], ["Ga", 0.0, 0.5, 0.3571], ["Ga", 0.1667, 0.8333, 0.3571], ["Ga", 0.0, 0.0, 0.3571], ["Ga", 0.1667, 0.3333, 0.3571], ["Ga", 0.3333, 0.6667, 0.3571], ["Ga", 0.3333, 0.1667, 0.3571], ["Ga", 0.5, 0.5, 0.3571], ["Ga", 0.6667, 0.8333, 0.3571], ["Ga", 0.5, 0.0, 0.3571], ["Ga", 0.6667, 0.3333, 0.3571], ["Ga", 0.8333, 0.6667, 0.3571], ["Ga", 0.8333, 0.1667, 0.3571], ["N", 0.1667, 0.6667, 0.3442], ["N", 0.3333, 1.0, 0.3442], ["N", 0.1667, 0.1667, 0.3442], ["N", 0.3333, 0.5, 0.3442], ["N", 0.5, 0.8333, 0.3442], ["N", 0.5, 0.3333, 0.3442], ["N", 0.6667, 0.6667, 0.3442], ["N", 0.8333, 1.0, 0.3442], ["N", 0.6667, 0.1667, 0.3442], ["N", 0.8333, 0.5, 0.3442], ["N", 0.0, 0.8333, 0.3442], ["N", 1.0, 0.3333, 0.3442], ["H", 0.3333, 1.0, 0.3236], ["H", 0.1667, 0.1667, 0.3236], ["H", 0.3333, 0.5, 0.3236], ["H", 0.5, 0.8333, 0.3236], ["H", 0.6667, 0.6667, 0.3236], ["H", 0.6667, 0.1667, 0.3236], ["H", 0.8333, 0.5, 0.3236], ["H", 0.0, 0.8333, 0.3236], ["H", 1.0, 0.3333, 0.3236], ["Ga", 0.9918, 0.4997, 0.9974], ["Ga", 0.1665, 0.8338, 0.0014], ["Ga", 0.998, 0.9947, 0.9965], ["Ga", 0.1654, 0.3327, 0.9956], ["Ga", 0.3303, 0.6688, 0.0012], ["Ga", 0.3371, 0.1718, 0.0007], ["Ga", 0.5016, 0.5155, 0.999], ["Ga", 0.6711, 0.8433, 0.0002], ["Ga", 0.5028, 0.0035, 0.003], ["Ga", 0.6669, 0.3403, 0.0023], ["Ga", 0.8336, 0.6694, 0.0024], ["Ga", 0.836, 0.171, 0.0007], ["N", 0.1612, 0.6635, 0.0124], ["N", 0.3351, 0.0026, 0.013], ["N", 0.1658, 0.1656, 0.0109], ["N", 0.3295, 0.5001, 0.0121], ["N", 0.4994, 0.8361, 0.0141], ["N", 0.4988, 0.3441, 0.0129], ["N", 0.6678, 0.6752, 0.0133], ["N", 0.8388, 0.0055, 0.0128], ["N", 0.6684, 0.1713, 0.0141], ["N", 0.8335, 0.5015, 0.0146], ["N", 0.0022, 0.8362, 0.0144], ["N", 0.0022, 0.3387, 0.0112], ["Ga", 0.1648, 0.6653, 0.0521], ["Ga", 0.3331, 0.0003, 0.0528], ["Ga", 0.1653, 0.1662, 0.051], ["Ga", 0.3322, 0.4986, 0.0517], ["Ga", 0.5001, 0.8333, 0.0531], ["Ga", 0.4997, 0.3355, 0.0524], ["Ga", 0.6664, 0.6676, 0.0525], ["Ga", 0.8349, 0.0005, 0.0521], ["Ga", 0.6679, 0.1676, 0.0531], ["Ga", 0.8345, 0.5004, 0.0531], ["Ga", 0.0002, 0.8347, 0.0528], ["Ga", 0.0017, 0.3352, 0.0513], ["N", 0.0, 0.5, 0.0654], ["N", 0.1667, 0.8333, 0.0654], ["N", 0.0, 0.0, 0.0654], ["N", 0.1667, 0.3333, 0.0654], ["N", 0.3333, 0.6667, 0.0654], ["N", 0.3333, 0.1667, 0.0654], ["N", 0.5, 0.5, 0.0654], ["N", 0.6667, 0.8333, 0.0654], ["N", 0.5, 0.0, 0.0654], ["N", 0.6667, 0.3333, 0.0654], ["N", 0.8333, 0.6667, 0.0654], ["N", 0.8333, 0.1667, 0.0654], ["Ga", 0.0, 0.5, 0.105], ["Ga", 0.1667, 0.8333, 0.105], ["Ga", 0.0, 0.0, 0.105], ["Ga", 0.1667, 0.3333, 0.105], ["Ga", 0.3333, 0.6667, 0.105], ["Ga", 0.3333, 0.1667, 0.105], ["Ga", 0.5, 0.5, 0.105], ["Ga", 0.6667, 0.8333, 0.105], ["Ga", 0.5, 0.0, 0.105], ["Ga", 0.6667, 0.3333, 0.105], ["Ga", 0.8333, 0.6667, 0.105], ["Ga", 0.8333, 0.1667, 0.105], ["N", 0.1667, 0.6667, 0.1179], ["N", 0.3333, 1.0, 0.1179], ["N", 0.1667, 0.1667, 0.1179], ["N", 0.3333, 0.5, 0.1179], ["N", 0.5, 0.8333, 0.1179], ["N", 0.5, 0.3333, 0.1179], ["N", 0.6667, 0.6667, 0.1179], ["N", 0.8333, 1.0, 0.1179], ["N", 0.6667, 0.1667, 0.1179], ["N", 0.8333, 0.5, 0.1179], ["N", 0.0, 0.8333, 0.1179], ["N", 1.0, 0.3333, 0.1179], ["Ga", 0.1667, 0.6667, 0.1575], ["Ga", 0.3333, 1.0, 0.1575], ["Ga", 0.1667, 0.1667, 0.1575], ["Ga", 0.3333, 0.5, 0.1575], ["Ga", 0.5, 0.8333, 0.1575], ["Ga", 0.5, 0.3333, 0.1575], ["Ga", 0.6667, 0.6667, 0.1575], ["Ga", 0.8333, 1.0, 0.1575], ["Ga", 0.6667, 0.1667, 0.1575], ["Ga", 0.8333, 0.5, 0.1575], ["Ga", 0.0, 0.8333, 0.1575], ["Ga", 1.0, 0.3333, 0.1575], ["N", 0.0, 0.5, 0.1704], ["N", 0.1667, 0.8333, 0.1704], ["N", 0.0, 0.0, 0.1704], ["N", 0.1667, 0.3333, 0.1704], ["N", 0.3333, 0.6667, 0.1704], ["N", 0.3333, 0.1667, 0.1704], ["N", 0.5, 0.5, 0.1704], ["N", 0.6667, 0.8333, 0.1704], ["N", 0.5, 0.0, 0.1704], ["N", 0.6667, 0.3333, 0.1704], ["N", 0.8333, 0.6667, 0.1704], ["N", 0.8333, 0.1667, 0.1704], ["Ga", 0.0, 0.5, 0.21], ["Ga", 0.1667, 0.8333, 0.21], ["Ga", 0.0, 0.0, 0.21], ["Ga", 0.1667, 0.3333, 0.21], ["Ga", 0.3333, 0.6667, 0.21], ["Ga", 0.3333, 0.1667, 0.21], ["Ga", 0.5, 0.5, 0.21], ["Ga", 0.6667, 0.8333, 0.21], ["Ga", 0.5, 0.0, 0.21], ["Ga", 0.6667, 0.3333, 0.21], ["Ga", 0.8333, 0.6667, 0.21], ["Ga", 0.8333, 0.1667, 0.21], ["N", 0.1667, 0.6667, 0.2229], ["N", 0.3333, 1.0, 0.2229], ["N", 0.1667, 0.1667, 0.2229], ["N", 0.3333, 0.5, 0.2229], ["N", 0.5, 0.8333, 0.2229], ["N", 0.5, 0.3333, 0.2229], ["N", 0.6667, 0.6667, 0.2229], ["N", 0.8333, 1.0, 0.2229], ["N", 0.6667, 0.1667, 0.2229], ["N", 0.8333, 0.5, 0.2229], ["N", 0.0, 0.8333, 0.2229], ["N", 1.0, 0.3333, 0.2229], ["H", 0.3333, 1.0, 0.2435], ["H", 0.1667, 0.1667, 0.2435], ["H", 0.3333, 0.5, 0.2435], ["H", 0.5, 0.8333, 0.2435], ["H", 0.6667, 0.6667, 0.2435], ["H", 0.6667, 0.1667, 0.2435], ["H", 0.8333, 0.5, 0.2435], ["H", 0.0, 0.8333, 0.2435], ["H", 1.0, 0.3333, 0.2435], ["O", 0.3349, 0.0783, 0.8596], ["Ba", 0.0345, 0.5655, 0.842], ["N", 0.6737, 0.0365, 0.9165], ["Si", 0.6412, 0.6384, 0.7158], ["N", 0.6621, 0.3493, 0.964], ["O", 0.2425, 0.696, 0.797], ["N", 0.1739, 0.8019, 0.7319], ["O", 0.855, 0.6782, 0.6044], ["O", 0.3832, 0.1731, 0.9635], ["Si", 0.2908, 0.8587, 0.8064], ["Ba", 0.75, 0.8074, 0.6542], ["O", 0.5237, 0.1842, 0.9197], ["N", 0.4991, 0.733, 0.9173], ["N", 0.1317, 0.3704, 0.8467], ["O", 0.6785, 0.2232, 0.8747], ["O", 0.3434, 0.1798, 0.6022], ["Si", 0.3434, 0.2213, 0.8442], ["O", 0.4826, 0.305, 0.6467], ["O", 0.376, 0.6972, 0.6026], ["O", 0.4542, 0.0359, 0.7292], ["Si", 0.3479, 0.9315, 0.8619], ["Ba", 0.2861, 0.8374, 0.6478], ["Si", 0.908, 0.6219, 0.9012], ["O", 0.8151, 0.1525, 0.9632], ["Ba", 0.1799, 0.137, 0.9322], ["O", 0.5246, 0.4575, 0.6031], ["Si", 0.9982, 0.8007, 0.9543], ["Ba", 0.4163, 0.7728, 0.7556], ["Si", 0.5321, 0.1975, 0.9525], ["Ba", 0.7916, 0.8311, 0.9176], ["Si", 0.0967, 0.2426, 0.8253], ["N", 0.5795, 0.6568, 0.7463], ["Ba", 0.4391, 0.2749, 0.7021], ["Si", 0.1997, 0.3296, 0.8755], ["Ba", 0.1292, 0.5503, 0.7028], ["O", 0.1919, 0.5754, 0.6461], ["Ba", 0.1575, 0.0407, 0.7777], ["N", 0.6992, 0.9554, 0.7565], ["O", 0.8167, 0.4867, 0.8123], ["N", 0.3576, 0.3371, 0.8686], ["O", 0.8753, 0.6881, 0.8748], ["O", 0.1489, 0.8199, 0.9641], ["Si", 0.5186, 0.8316, 0.6139], ["Si", 0.5634, 0.8772, 0.8968], ["O", 0.08, 0.1742, 0.8879], ["O", 0.1603, 0.3155, 0.9592], ["O", 0.1407, 0.8273, 0.6027], ["Si", 0.0156, 0.2418, 0.6771], ["Ba", 0.5892, 0.4568, 0.7787], ["N", 0.4607, 0.952, 0.8882], ["O", 0.1945, 0.8123, 0.8718], ["O", 0.9448, 0.2461, 0.7056], ["N", 0.3776, 0.9839, 0.7827], ["N", 0.9683, 0.3365, 0.6503], ["Ba", 0.9817, 0.6595, 0.7731], ["Ba", 0.2302, 0.7192, 0.92], ["O", 0.0051, 0.7743, 0.9206], ["Ba", 0.8631, 0.2308, 0.7582], ["O", 0.277, 0.9968, 0.6887], ["O", 0.3904, 0.2067, 0.754], ["O", 0.2311, 0.4468, 0.8989], ["Ba", 0.9747, 0.3229, 0.9207], ["Ba", 0.666, 0.0301, 0.7002], ["Si", 0.4962, 0.7172, 0.9514], ["O", 0.9942, 0.9583, 0.6037], ["Si", 0.3101, 0.9095, 0.7126], ["Ba", 0.1711, 0.112, 0.6453], ["O", 0.5569, 0.5566, 0.6888], ["Ba", 0.0037, 0.8452, 0.7048], ["N", 0.5069, 0.9796, 0.6045], ["Ba", 0.4009, 0.6416, 0.842], ["Ba", 0.7956, 0.4579, 0.648], ["O", 0.9448, 0.4832, 0.9596], ["Ba", 0.478, 0.4459, 0.9174], ["Si", 0.0858, 0.4484, 0.6268], ["O", 0.6992, 0.3329, 0.6971], ["O", 0.9065, 0.4641, 0.736], ["Si", 0.5918, 0.118, 0.8979], ["N", 0.8476, 0.658, 0.9651], ["N", 0.8973, 0.0821, 0.6591], ["O", 0.6257, 0.2161, 0.7677], ["O", 0.6443, 0.851, 0.8725], ["N", 0.4016, 0.8941, 0.8332], ["N", 0.753, 0.8157, 0.7096], ["N", 0.1875, 0.2997, 0.6766], ["Ba", 0.661, 0.5053, 0.8493], ["O", 0.6826, 0.1527, 0.6467], ["O", 0.6548, 0.8284, 0.6022], ["Si", 0.8026, 0.4979, 0.9508], ["O", 0.0054, 0.8235, 0.6468], ["O", 0.4756, 0.2824, 0.8238], ["O", 0.9737, 0.1825, 0.8034], ["O", 0.9188, 0.5836, 0.6896], ["O", 0.5116, 0.5832, 0.9624], ["O", 0.5933, 0.6413, 0.8176], ["Si", 0.6423, 0.1339, 0.6143], ["Si", 0.7332, 0.8311, 0.7452], ["N", 0.1884, 0.1606, 0.8259], ["N", 0.7627, 0.5159, 0.9184], ["Si", 0.6729, 0.0254, 0.951], ["O", 0.3767, 0.823, 0.6974], ["O", 0.0033, 0.5521, 0.8953], ["N", 0.8036, 0.1636, 0.6051], ["O", 0.1604, 0.3755, 0.608], ["O", 0.0001, 0.4949, 0.6059], ["O", 0.3515, 0.6976, 0.9643], ["Si", 0.9978, 0.8182, 0.6144], ["Ba", 0.6197, 0.164, 0.8213], ["O", 0.6161, 0.2697, 0.604], ["Si", 0.4636, 0.1104, 0.76], ["Si", 0.8099, 0.4737, 0.7124], ["Ba", 0.7533, 0.8868, 0.8066], ["O", 0.8693, 0.8367, 0.7623], ["O", 0.523, 0.8203, 0.6461], ["Si", 0.4863, 0.3046, 0.6149], ["Si", 0.8492, 0.1741, 0.639], ["Ba", 0.0567, 0.929, 0.8585], ["N", 0.642, 0.8679, 0.9627], ["Ba", 0.389, 0.5141, 0.6495], ["N", 0.987, 0.9468, 0.9594], ["O", 0.7283, 0.5516, 0.7257], ["O", 0.5424, 0.0549, 0.9631], ["O", 0.1371, 0.8496, 0.8129]]}, "definitions": "The barrier for holes is the channel's valence edge less the insulator's, and that for electrons is the insulator's conduction edge less the channel's. By our own rule, the glass's valence edge passes over one filled level for every 20 anions, which in oxides usually puts it 0.2 to 0.7 eV under the highest, and with nitrogen can put it further. Its conduction edge passes over up to as many empty levels that are spread over fewer than ten atoms.", "run_times": ["r²SCAN and HSE06 on the channel's crystal (4 atoms): 11 s on 16 vCPUs (Intel Xeon).", "melt, quench and vibrations of the glass with PET-MAD, 6 runs (106 atoms): 1,385 to 3,229 s each on 4 vCPUs (AMD EPYC).", "r²SCAN relaxation of the glass in the DFT code, 6 runs (106 atoms): 130 to 795 s each on 16 vCPUs (AMD EPYC, Intel Xeon).", "levels of the glass in the DFT code, once with HSE06 and twice with dielectric-dependent PBE0, 6 runs (106 atoms): 310 to 384 s each on 16 vCPUs (Intel Xeon).", "melt and quench of the insulator on the channel with PET-MAD, 10 runs (291 atoms): 984 to 1,784 s each on 16 vCPUs (AMD EPYC, Intel Xeon).", "r²SCAN relaxation of the stack in the DFT code, 10 runs (381 atoms): 373 to 1,045 s each on 16 vCPUs (AMD EPYC, Intel Xeon)."]}